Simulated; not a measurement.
{"formula": "LaCuZr2N4", "space_group": "Cmcm", "property": "electric field gradients and quadrupole couplings", "method": {"name": "r²SCAN", "program": "dft", "known_error": "In our tests on 74 crystals, 83 quadrupole couplings of various elements lay typically 10% from the measured ones, and within 25% four times in five, though small ones can be far off."}, "notes": ["The gradients are for atoms at rest. Vzz is the tensor's principal value of largest size. A coupling is the size of eQVzz/h, for the isotope's tabulated quadrupole moment Q (Stone, IAEA, INDC(NDS)-0833, 2021). A site's number counts its element's sites in the structure's order."], "caution": "Some of these results are doubtful; see the notes after them.", "structure": {"cell": {"a": 3.328, "b": 11.035, "c": 11.243}, "sites": [["La", "4c", 0, 0.1023, 0.25], ["Cu", "4c", 0, 0.838, 0.25], ["Zr", "8f", 0, 0.3655, 0.0555], ["N", "4a", 0, 0, 0], ["N", "4c", 0, 0.4424, 0.25], ["N", "8f", 0, 0.264, 0.6066]], "relaxed_in": "r²SCAN", "starting_structure": "a calculated one from the Alexandria database"}, "values": {"sites": {"La": {"Vzz_1e21_V_per_m2": 9.5, "asymmetry": 0.84, "isotope": "139La", "quadrupole_coupling_size_MHz": 47.3, "highest_NQR_line_MHz": 9.37}, "Cu": {"Vzz_1e21_V_per_m2": 0.26, "asymmetry": 0.1, "Vzz_axis": "along a", "isotope": "63Cu", "quadrupole_coupling_size_MHz": 1.39, "highest_NQR_line_MHz": 0.698}, "Zr": {"Vzz_1e21_V_per_m2": 3.53, "asymmetry": 0.81, "isotope": "91Zr", "quadrupole_coupling_size_MHz": 15.0, "highest_NQR_line_MHz": 4.1}, "N1": {"Vzz_1e21_V_per_m2": -1.6, "asymmetry": 0.61, "isotope": "14N", "quadrupole_coupling_size_MHz": 0.789, "highest_NQR_line_MHz": 0.711}, "N2": {"Vzz_1e21_V_per_m2": -2.26, "asymmetry": 0.07, "isotope": "14N", "quadrupole_coupling_size_MHz": 1.12, "highest_NQR_line_MHz": 0.858}, "N3": {"Vzz_1e21_V_per_m2": -0.89, "asymmetry": 0.83, "isotope": "14N", "quadrupole_coupling_size_MHz": 0.441, "highest_NQR_line_MHz": 0.423}}}, "ground_state": {"method": "r²SCAN", "program": "dft", "energy_above_hull_meV_per_atom": 0, "magnetic_order": "none"}, "notes_on_the_results": {"notes": ["By Löwdin's projections, Cu's d orbitals hold 9.56 electrons, and dxy + dx²−y² − (dxz + dyz)/2 − dz² is −0.02, with z along the axis of Vzz. These counts move charge from anions to cations, so they compare only between sites with like neighbours, and to about 0.03 electron. A positive imbalance makes Vzz more positive, but uneven p orbitals, which aren't counted, often outweigh it.", "Where the asymmetry is near 1, Vzz's sign and axis say little.", "The remaining notes are on the crystal's structure and ground state.", "In r²SCAN, a gap as narrow as this crystal's is often half the real one, or less."]}, "run_times": {"this_property": ["r²SCAN single point with electric field gradients (16 atoms, 192 k-points): 24 s on 4 vCPUs (AMD EPYC).", "r²SCAN single point (16 atoms, 192 k-points): 35 s on 4 vCPUs (AMD EPYC).", "Together these used 3.9 vCPU-minutes."]}}